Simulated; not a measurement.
{"formula": "PdMo(NH3)4O4", "space_group": "I4_1/amd", "property": "Bader charges", "method": {"name": "r²SCAN+rVV10, with Bader's analysis of the density", "program": "our DFT code", "known_error": "In our tests on over 100 crystals, our DFT code's and VASP's mean charges of an element differed by 0.01 e in the median, and by about 0.3 e at most, in perchlorates, where our DFT code's match a calculation with all the electrons."}, "notes": ["A Bader charge is not an oxidation state: in a salt it's usually smaller, and in an alloy it also counts how the atoms share the space.", "Our own script averages the atoms' charges, and gives any maximum of the density on a bond between two like atoms of a non-metal or metalloid to those atoms.", "The remaining notes are on the crystal's structure and ground state.", "In a crystal of molecules, the gap in r²SCAN+rVV10 was typically 35 to 45% narrower than by G₀W₀ in our tests."], "structure": {"origin_choice": 2, "cell": {"a": 7.394, "c": 15.436}, "sites": [["Pd", "4a", 0, 0.75, 0.125], ["Mo", "4b", 0, 0.25, 0.375], ["O", "16h", 0, 0.0538, 0.3094], ["N", "16h", 0, 0.0264, 0.1254], ["H", "16h", 0, 0.0614, 0.19], ["H", "32i", 0.1113, 0.0835, 0.0968]], "relaxed_in": "r²SCAN+rVV10", "starting_structure": "a calculated one from the Materials Project"}, "values": {"mean_charges_e": {"Pd": 0.75, "Mo": 2.67, "O": -1.08, "N": -1.15, "H": 0.46}, "mean_basin_volumes_Å3": {"Pd": 21.4, "Mo": 11.8, "O": 19.7, "N": 15.2, "H": 3.0}}, "ground_state": {"method": "r²SCAN+rVV10", "program": "our DFT code", "energy_above_hull_meV_per_atom": 0, "magnetic_order": "none"}, "run_times": {"this_property": ["Our DFT code, r²SCAN+rVV10 single point with Bader charges (44 atoms, 5×5×5 k-mesh): 25 s on 16 vCPUs (AMD EPYC)."]}}